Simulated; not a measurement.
{"formula": "Fe2O(SO4)2·7H2O", "space_group": "P-1", "property": "band gap and magnetic moments under pressure", "method": {"name": "r²SCAN+U+rVV10 (U = 2.5 eV on Fe), from cells of slightly less and more volume with the shape and atoms relaxed, at 0 K", "program": "dft", "known_error": "In our tests of r²SCAN on nine mostly stiff crystals without moments, the gap's dE/d ln V was on average 1.0 eV from the measured one and its dE/dP 7 meV per GPa, though a soft crystal's error per GPa can be many times that, and those tests say nothing of a magnet's slopes."}, "notes": ["Its molecules, chains or layers are only weakly bound to one another, so the modulus, and any slope per GPa, is rough.", "The remaining notes are on the crystal's structure and ground state.", "In our tests on oxides, the gap in r²SCAN with a U missed measured ones by 0.5 eV on average, and was about as often too wide as too narrow.", "r²SCAN+U+rVV10 can choose the wrong magnetic order, or give one to a crystal that really has none."], "caution": "Some of these results are doubtful; see the notes after them.", "structure": {"cell": {"a": 6.587, "b": 8.68, "c": 11.479, "alpha": 98.79, "beta": 95.7, "gamma": 90.14}, "sites": [["Fe", "2i", 0.1454, 0.4086, 0.4352], ["Fe", "2i", 0.2278, 0.4302, 0.7395], ["H", "2i", 0.0294, 0.8094, 0.467], ["H", "2i", 0.0558, 0.86, 0.6054], ["H", "2i", 0.0659, 0.7534, 0.2169], ["H", "2i", 0.1113, 0.1336, 0.7354], ["H", "2i", 0.1684, 0.9055, 0.7967], ["H", "2i", 0.1947, 0.7937, 0.0529], ["H", "2i", 0.3114, 0.8761, 0.174], ["H", "2i", 0.3436, 0.9521, 0.7236], ["H", "2i", 0.311, 0.1209, 0.2807], ["H", "2i", 0.34, 0.3765, 0.9594], ["H", "2i", 0.3807, 0.9903, 0.3548], ["H", "2i", 0.4523, 0.6506, 0.6811], ["H", "2i", 0.5301, 0.3331, 0.8838], ["H", "2i", 0.4709, 0.361, 0.1847], ["S", "2i", 0.0752, 0.3153, 0.1448], ["S", "2i", 0.4399, 0.715, 0.4326], ["O", "2i", 0.0383, 0.1935, 0.4618], ["O", "2i", 0.0299, 0.5323, 0.8473], ["O", "2i", 0.0468, 0.2368, 0.7312], ["O", "2i", 0.0633, 0.812, 0.912], ["O", "2i", 0.1166, 0.4937, 0.597], ["O", "2i", 0.1438, 0.2864, 0.2687], ["O", "2i", 0.1948, 0.9547, 0.7284], ["O", "2i", 0.2589, 0.3242, 0.0838], ["O", "2i", 0.2598, 0.7747, 0.1298], ["O", "2i", 0.2865, 0.5907, 0.3828], ["O", "2i", 0.3428, 0.8636, 0.4622], ["O", "2i", 0.4037, 0.395, 0.8891], ["O", "2i", 0.3963, 0.0293, 0.2803], ["O", "2i", 0.4091, 0.6281, 0.7558], ["O", "2i", 0.4164, 0.2738, 0.6579], ["O", "2i", 0.4428, 0.3306, 0.4597]], "relaxed_in": "r²SCAN+U+rVV10 (U = 2.5 eV on Fe)", "starting_structure": "a measured one from the Crystallography Open Database"}, "values": {"gap_slope_with_pressure_meV_per_GPa": -31.4, "gap_slope_with_log_volume_eV": 0.72, "least_direct_gap_slope_with_log_volume_eV": null, "log_moment_slope_with_log_volume": -0.01, "hydrostatic_bulk_modulus_GPa": 23.0}, "ground_state": {"method": "r²SCAN+U+rVV10", "program": "dft", "energy_above_hull_meV_per_atom": 0, "band_gap_eV": 2.82, "magnetic_order": "ferrimagnetic"}, "notes_on_the_results": {"notes": ["With 2% less and more volume (steps of 0.02 in ln V), and the shape and atoms relaxed, in the same magnetic order, the pressure changes by +0.47 and −0.45 GPa, which is a bulk modulus of 23.0 GPa. Each 1% of volume changes a by 0.16%, b by 0.43% and c by 0.31%, and the angles too.", "The r²SCAN+U+rVV10 gap changes by −17 meV when squeezed and by +12 meV when stretched, so dE/d ln V is 0.72 eV and dE/dP is −31.4 meV per GPa.", "The least direct gap changes by −21 meV when squeezed and by −11 meV when stretched. Those make no single slope. The squeezed side alone gives a dE/d ln V of 1.03 eV and the stretched side −0.54, and neither counts as a result.", "The integral of the spin density's size, which is 0.28 μB per atom, changes by +0.01% when squeezed and by −0.01% when stretched, so d ln m/d ln V is −0.01.", "A slope of under 1 eV in the volume is within the method's error, so even its sign is unsure.", "The remaining notes are on the crystal's structure and ground state.", "Its volume ends 5% smaller than in the measured structure from which it began. The calculation leaves out thermal and zero-point expansion.", "Its opposed Fe moments are equal, as in an antiferromagnet, and it counts as ferrimagnetic only because no symmetry relates their sites."]}, "run_times": {"this_property": ["r²SCAN+U+rVV10 relaxation in a fixed cell, 9 runs (68 atoms, 72 k-points, spin-polarised): from 81 s (5 steps) to 5.6 min (7 steps) on 16 vCPUs, summing to 29 min.", "r²SCAN+U+rVV10 single point with band energies, 3 runs (68 atoms, 72 k-points, spin-polarised): from 47 s (bands at 51 k-points) to 2.3 min (bands at 52 k-points) on 16 vCPUs, summing to 5.2 min.", "Together these used 9.0 vCPU-hours."]}}